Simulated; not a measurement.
{"formula": "Ba2AlBiSb", "space_group": "Pmmn", "property": "Bader charges", "method": {"name": "r²SCAN+rVV10, with Bader's analysis of the density", "program": "our DFT code", "known_error": "In our tests on over 100 crystals, our DFT code's and VASP's mean charges of an element differed by 0.01 e in the median, and by about 0.3 e at most, in perchlorates, where our DFT code's match a calculation with all the electrons."}, "notes": ["A Bader charge is not an oxidation state: in a salt it's usually smaller, and in an alloy it also counts how the atoms share the space.", "Our own script averages the atoms' charges, and gives any maximum of the density on a bond between two like atoms of a non-metal or metalloid to those atoms.", "Electrons between the atoms, as in an electride, count as an atom's unless the density has a maximum there.", "The values leave out spin–orbit coupling."], "caution": "The crystal's structure or ground state is in some doubt; see the notes after the results.", "structure": {"origin_choice": 2, "cell": {"a": 4.95, "b": 9.178, "c": 8.345}, "sites": [["Ba", "4e", 0.25, 0.0018, 0.2326], ["Al", "2a", 0.25, 0.25, 0.5848], ["Bi", "2b", 0.25, 0.75, 0.5753], ["Sb", "2a", 0.25, 0.25, 0.8991]], "relaxed_in": "r²SCAN+rVV10", "starting_structure": "a calculated one from the Alexandria database"}, "values": {"mean_charges_e": {"Ba": 1.28, "Al": 0.73, "Bi": -1.47, "Sb": -1.83}, "mean_basin_volumes_Å3": {"Ba": 30.9, "Al": 20.7, "Bi": 51.0, "Sb": 56.1}}, "ground_state": {"method": "r²SCAN+rVV10", "program": "our DFT code", "energy_above_hull_meV_per_atom": 98, "magnetic_order": "ferromagnetic", "kind_of_order_is_decided_in_this_method": false}, "notes_on_the_results": {"notes": ["The remaining notes are on the crystal's structure and ground state.", "The crystal's relaxation began in space group P2_1/m with 10 atoms in the primitive cell, and ended within 0.03 Å of the higher symmetry of space group Pmmn.", "The magnetic order is undecided, since a rougher run with opposed spins, which are slight within the atomic spheres, ended near or below parallel spins and wasn't followed up. DFT often gives a metal weak moments that the real one lacks, so this one's may not be real."]}, "run_times": {"this_property": ["Our DFT code, r²SCAN+rVV10 single point with Bader charges (10 atoms, 224 k-points, spin-polarised): 35 s on 16 vCPUs (AMD EPYC)."]}}